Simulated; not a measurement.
{"fragment": "SiH2CH3", "formula": "SiCH5", "covered_by": "Cl*, 7 in the cell, or 7.2 a nm²", "face": "CsCl-type RuSi(110)", "about": "Part of a network of reactions for the thermal atomic layer deposition of RuSi on itself. The slab was cut from the crystal at rev-vdW-DF2's lattice (a = 2.931 Å), and is 6.3 Å thick, with its lowest 50% of atoms held and Ru and Si outermost. In rev-vdW-DF2 it had the lowest surface energy of 8 endings of 5 low-index faces that aren't polar, each in its smallest cell, at chemical potentials midway between those of the film's equilibria with its two neighbouring solids. In rev-vdW-DF2's tests of this slab with Cl, CO and an adatom, a finer k-mesh than the energies' moved an energy of adsorption by up to 0.03 eV (1.5%), a wider cell (where the site was the same) by 0.02 eV (1.1%), and more held layers by 0.04 eV (2.2%), where the percentages are of those energies' mean size. The film is taken to be this form of the crystal, though it may grow in another, or be amorphous.", "method": "Plane-wave PAW DFT in our DFT code. rev-vdW-DF2 made the structures and vibrations, from starts that learned potentials proposed, and r²SCAN+rVV10, optB88-vdW and RPBE are single points on those structures. optB88-vdW is close kin to rev-vdW-DF2, so their agreement shows little. RPBE has no dispersion, so it binds large fragments too weakly, to the slab and to each other. A star marks what is adsorbed. Energies are electronic, with no zero-point energy unless they say so. PET-MAD ran with D3 dispersion. The slab is Ru32Si32, with its lowest 32 atoms held, in a cell of 0.97 nm² by 22.5 Å, with a dipole correction. Its k-mesh is 2×2 shifted for structures and 3×3 for energies, which are extrapolated from a Gaussian smearing of 0.2 eV. Each energy had a search for lower electronic states. rev-vdW-DF2's also tested for a magnet, and the other methods have spin only where it found one. In a bond or a structure the slab's atoms are marked (s) and the layer's (l), and z is from the slab's highest atom under the layer alone. Atoms count as bonded within 1.22 times the sum of their covalent radii plus 0.1 Å, and hollows of different stacking aren't told apart. Wavenumbers are with the slab held still, so by the reduced mass the stretch of a bond to one of its atoms is too low, by up to about half where that atom is much the lighter. The layer is held still too, so the stretch of a heavy atom's bond to one of its light atoms can be several times too low. The layer's copies are spectators, and whatever the equation names is added to them. Every structure has that same count, which stay whole on the slab but are arranged anew, and its energy is taken against the layer alone, as its own search arranged it, which needn't be the lowest way. What is added can squeeze the spectators into the rest of a small cell, which can cost more than on a wide face at this coverage. Only a metal atom that is added, bare or in a complex, may bond to spectators, and not if one of its ligands is their like. Any other bond to one counts as another species, and so as another step. Whether such a layer would form, or last at a process's temperature, isn't tested here.", "the_layer_alone_in_rev-vdW-DF2": {"copies_by_their_bonds": {"Cl to 1 Ru and 1 Si": 4, "Cl to 1 Ru": 1, "Cl to 2 Ru and 1 Si": 1, "Cl to 1 Si": 1}}, "known_errors": ["Against 9 binding energies of H, O and small molecules on Ru, Rh and Ir, derived from measurements, the mean absolute error was 0.33 eV (29% of the mean size) in rev-vdW-DF2, 0.49 (43%) in r²SCAN+rVV10, 0.33 (29%) in optB88-vdW and 0.29 (25%) in RPBE. In rev-vdW-DF2, all of them were too strong. RPBE's error is mostly that of NH₃ and two alkanes, which it binds too weakly or not at all. In rev-vdW-DF2, 7 differences between them of over 0.2 eV (0.61 on average) were 25% off, and 100% had the right sign. So rev-vdW-DF2 missed our pass mark (0.2 eV and 25%, with differences under 50% off and 85% right in sign). Trends between faces are barely tested. No measured case had a halogen, a precursor or a large ligand, or was on Mo or a compound.", "That check is of clean faces. Among spectators only two values were checked, water's binding among O on Ru and CO's barrier to burning among O on Rh (with 0.44 of a layer, against the measured 0.5), and the mean absolute error was 0.18 eV (20% of the mean size) in rev-vdW-DF2, 0.33 (37%) in r²SCAN+rVV10, 0.18 (21%) in optB88-vdW and 0.27 (30%) in RPBE. These are too few for a pass.", "A lower arrangement may exist. A fragment that is no step's reactant has seldom had such a start.", "Of 161 random states and tops on covered faces, a search twice as long from another seed found one lower by over 0.1 eV for 29 (18%), by 1.12 eV at most, and only a higher one for 25. It found one for 1 of the 2 that had none.", "In 14 random cases with no spin in the narrower cells, VASP's r²SCAN+rVV10 gave the saddles' heights over their two ends within 0.008 eV of this program's on average (1.0% of their mean size), and 0.04 eV at worst."], "search": "The learned potential PET-MAD relaxed 128 starts, and then 64 changes to the lowest. Some were set aside, as it bonded to a spectator (24 starts); a spectator rose out of contact with the slab (18 starts); it broke up (1 start). Another learned potential relaxed the lowest again. DFT relaxed 5 of the proposed structures.", "reaction": "CH4(g) + SiH4(g) → SiH2CH3* + 1.5 H2(g)", "its_energy_eV": {"covered": {"rev-vdW-DF2": -0.62, "r²SCAN+rVV10": -0.68, "optB88-vdW": -0.54, "RPBE": 0.53, "range": "1.21 eV, 204% of their mean size (0.14 eV without RPBE)", "signs": "differ, but only by RPBE's"}, "clean": {"rev-vdW-DF2": -1.16, "r²SCAN+rVV10": -1.26, "optB88-vdW": -1.04, "RPBE": -0.43}}, "rise_from_the_clean_face_eV": {"rev-vdW-DF2": 0.55, "r²SCAN+rVV10": 0.58, "optB88-vdW": 0.5, "RPBE": 0.96, "range": "0.46 eV, 71% of their mean size (0.08 eV without RPBE)", "signs": "agree"}, "in_rev-vdW-DF2": {"bonded": "Si to 2 Ru and 1 Si; H to 1 Ru", "bonded_on_the_clean_face": "Si to 2 Ru; H to 1 Ru", "bonds_to_the_slab_Å": {"Si5–Ru(s)": [2.48, 2.49], "Si5–Si(s)": [2.86], "H7–Ru(s)": [1.68]}, "own_bonds_Å": {"C1–H2": 1.1, "C1–H3": 1.1, "C1–H4": 1.1, "C1–Si5": 1.86, "Si5–H6": 1.49, "Si5–H7": 1.78}, "bader_charge_e": 0.38, "bader_charges_e": {"C1": -0.76, "H2": 0.04, "H3": 0.06, "H4": 0.05, "Si5": 1.97, "H6": -0.62, "H7": -0.35}, "work_function_eV": {"the_layer_alone": 5.92, "with_it": 5.52}, "wavenumbers_cm-1": "119 161 181 189 228 271 433 639 681 724 739 915 969 1235 1376 1381 1748 2161 2940 3013 3052", "to_the_nearest_spectators_Å": ["H3–Cl(l) 2.52", "H6–Cl(l) 2.60", "H7–Cl(l) 2.88"], "structure_Å": "C1 0.00 0.00 2.77; H2 0.28 0.84 3.42; H3 0.91 -0.45 2.35; H4 -0.51 -0.76 3.37; Si5 -1.21 0.69 1.53; H6 -2.18 1.47 2.35; H7 -2.46 -0.53 1.19; Si(s) 0.38 -0.28 -0.64; Ru(s) -2.22 -0.39 -0.47; Ru(s) -0.50 2.01 -0.46; Cl(l) 1.42 -2.85 1.79; Cl(l) -4.06 2.95 1.34; Cl(l) -1.88 -3.15 2.22"}, "notes_on_the_results": {"doubts": ["SiH2CH3*, with the layer, moves an atom of the slab by about 0.82 Å, so it doesn't simply lie on the face as that was cut."]}, "run_times": ["a search for a fragment's layers with the learned potential PET-MAD (80 atoms): 1,948 s on 16 vCPUs (AMD EPYC).", "anneals by molecular dynamics, and relaxations with a learned potential, and not DFT (71 atoms): 162 s on one shared H100.", "relaxations with a learned potential, and not DFT, 2 runs (71 to 78 atoms): 1 to 2 s each on one shared H100.", "rev-vdW-DF2 relaxation of a slab in our DFT code, 10 runs (71 to 78 atoms): 51 to 130 s each on 16 vCPUs (AMD EPYC, Intel Xeon).", "rev-vdW-DF2 single point on a slab in our DFT code, with a search for lower electronic states, 3 runs (71 to 78 atoms): 15 to 210 s each on 16 vCPUs (AMD EPYC).", "a search for a fragment's poses with the learned potential PET-MAD (71 atoms): 191 s on 16 vCPUs (AMD EPYC).", "a search for a fragment's poses among spectators with the learned potential PET-MAD (78 atoms): 504 s on 16 vCPUs (Intel Xeon).", "r²SCAN+rVV10 single point on a slab in our DFT code, with a search for lower electronic states, 2 runs (71 to 78 atoms): 106 to 134 s each on 16 vCPUs (AMD EPYC, Intel Xeon).", "optB88-vdW single point on a slab in our DFT code, with a search for lower electronic states, 2 runs (71 to 78 atoms): 42 to 57 s each on 16 vCPUs (AMD EPYC, Intel Xeon).", "RPBE single point on a slab in our DFT code, with a search for lower electronic states, 2 runs (71 to 78 atoms): 32 to 37 s each on 16 vCPUs (AMD EPYC, Intel Xeon).", "rev-vdW-DF2 force constants of an adsorbate by finite differences in our DFT code, 2 runs (78 atoms): 213 to 218 s each on 16 vCPUs (AMD EPYC, Intel Xeon)."]}